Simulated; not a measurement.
{"formula": "La2O2S", "space_group": "P6_3/mmc", "property": "spin–orbit splittings at the band edges", "method": {"name": "r²SCAN with spin–orbit coupling", "program": "dft", "known_error": "In our tests on 11 semiconductors with no atom heavier than tellurium, r²SCAN's split-off energies were typically 5% under the measured ones (in Carrier and Wei, arXiv:cond-mat/0403409), while its gaps are usually too narrow, and its spin splittings have had only one test against measurement (Sakano et al., arXiv:1205.3005)."}, "notes": ["The bands, and so the gap, were made self-consistent with spin–orbit coupling, with no atom moved.", "The crystal has an inversion, which with time reversal keeps every level twofold, so no band's spins are split.", "The remaining notes are on the crystal's structure and ground state.", "The gap in r²SCAN is typically 20 to 30% too narrow, by our tests."], "values": {"r²SCAN_gap_without_the_coupling_eV": 3.18, "r²SCAN_gap_with_the_coupling_eV": 3.14, "valence_top_at": "Γ", "conduction_bottom_at": "K", "valence_spin_splitting_meV": 0, "valence_spin_splitting_coefficient_α_eV_Å": 0, "conduction_spin_splitting_meV": 0, "conduction_spin_splitting_coefficient_α_eV_Å": 0}, "structure": {"cell": {"a": 4.04, "c": 14.154}, "sites": [["La", "4f", "1/3", "2/3", 0.1084], ["O", "4f", "1/3", "2/3", 0.5632], ["S", "2b", 0, 0, 0.25]], "relaxed_in": "r²SCAN", "starting_structure": "a calculated one from the Alexandria database"}, "ground_state": {"method": "r²SCAN", "program": "dft", "energy_above_hull_meV_per_atom": 29, "magnetic_order": "none"}, "notes_on_the_results": {"notes": ["Without the coupling, neither edge is a threefold level that lies clear of the other bands, so no split-off energy is given.", "The remaining notes are on the crystal's structure and ground state.", "The crystal lies 29 meV per atom above another structure of this formula, a measured one (COD 2106402) in space group P-3m1."]}, "run_times": {"this_property": ["r²SCAN+SOC single point with band energies (10 atoms, 72 k-points, with a search for the band edges over many further k-points): 8 s on 16 vCPUs (AMD EPYC)."]}}